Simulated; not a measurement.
{"material": "amorphous SiO₂/largely crystalline HfO₂ with an oxide layer of 75% Ta and 25% Ce", "family": "dipole layers between amorphous silica and largely crystalline hafnia", "design": {"dopant": "Ce", "codopant": "Ta", "share": 75}, "added_cations_1e14_per_cm2": {"Ce": 1.81, "Ta": 5.44}, "method": "Learned potentials made this structure. NEP89 quenched the two films, and PET-MAD relaxed them, and then, with every mass set to 25 u, melted the middle of the stack at 5000 K, held it at 3200 K for 4.5 ps, cooled it to 1400 K in 9 ps and then to 100 K, and relaxed it. r²SCAN at 500 eV (PAW, Γ point, dipole correction) then relaxed it for up to 12 steps, towards 0.12 eV/Å. Atoms tagged 0 stayed where the potentials put them, and those tagged 2 moved as one body. The undoped stacks' and crystalline oxides' values were calculated beforehand in the DFT code, with the same PAW files. A threshold shift is the vacuum step of a blank, which is the same stack with a layer of HfO₂, less this stack's.", "check_against_measurements": "This method missed its check: for six elements, differences between mean shifts were 0.32 V off, where 0.25 was allowed and predicting no change gives 0.44. That supports a large change's direction, and not its size. The other quantities are unchecked. No measured shift was compared for Ce.", "limits": "There is no silicon channel, gate metal or fixed charge, and the layer was put at the interface by hand. The potentials have no explicit long-range electrostatics. PET-MAD's energies favour large dipoles more than r²SCAN's do, so it probably exaggerates differences between layers. The slab's free faces can set its gap. The melt's height is fixed by an assumed volume for each oxide, which the added thickness mostly repeats.", "note": "This is one small glass. Its step scatters from glass to glass by 0.6 to 1.2 V, depending on the layer, so only the mean of many is a prediction. A state's shares are as the DFT code divides it among the atoms, and another division would give other shares.", "zero_of_the_shifts": "The blank only adds HfO₂ to HfO₂, which should shift nothing, yet its vacuum step lies 0.26 ± 0.05 V from that of the stack with no layer, for an unknown cause. So the zero of these shifts is unsure by about that much, and those from the blank were mostly more negative than the measured ones.", "threshold_shift_of_all_cells_V": {"mean": -0.377, "standard_error": 0.063, "cells": 125, "mean_from_the_stack_with_no_layer": -0.113}, "r2SCAN": {"vacuum_step_hafnia_less_silica_eV": -1.64, "slab_gap_eV": 1.474, "highest_filled_state_shares": {"O": 0.95, "Si": 0.0, "Hf": 0.04, "Ta": 0.0, "Ce": 0.0}, "lowest_empty_state_shares": {"O": 0.03, "Si": 0.0, "Hf": 0.0, "Ta": 0.0, "Ce": 0.97}, "threshold_shift_V": 0.664, "largest_force_left_eV_per_angstrom": 0.068, "dopants": {"Ce": {"effective_coordination_number": 5.23, "oxygen_bond_angstrom": 2.222, "share_of_its_oxygens_on_Si": 0.5, "share_of_its_oxygens_on_Hf": 0.25}, "Ta": {"effective_coordination_number": 4.81, "oxygen_bond_angstrom": 1.922, "share_of_its_oxygens_on_Si": 0.38, "share_of_its_oxygens_on_Hf": 0.38}}, "Si_O_Si_bridges": 40, "oxygens_on_one_Si": 16, "O_O_bonds": 0}, "structure_from_the_learned_potentials": {"cell_angstrom": [10.5, 10.5, 30.0], "elements": "O O O O O O Si O Si Si Si O O O O O Si Si Si O O O O O O Si Si Si O O O Si O O O O Si O O O O Si O O O O Si Si O O Si Si O O Si O O O O O Si Si Si Si O O O Si O O O Si O O Hf O O Hf O Hf O O O Hf O Hf O O O O Hf O Hf Hf Hf Hf O O O O O O Hf O O O Hf O Hf O O O O Hf O O Hf Hf O O O Hf O O Hf O Hf O O O Hf Hf O O O Hf Hf O O O O Hf O O O O O O O O Ta O Ta O O O O O O Ta Ta O Ce Ta Ce O O Ta O O O", "tags": "101110011011010001010010011000100001011110010000100011110011111001010101211122122221221112212111211211222111121122221212211221122111221221112221111111111111111111111111111", "positions_angstrom": [[8.089, 2.644, 9.91], [5.072, 6.774, 6.554], [6.291, 5.239, 9.123], [7.95, 4.407, 11.793], [1.668, 7.568, 12.286], [7.881, 7.636, 6.217], [1.552, 8.604, 6.56], [4.239, 5.053, 13.237], [4.715, 5.421, 9.576], [4.148, 9.952, 6.392], [7.591, 0.071, 11.713], [1.908, 4.828, 12.043], [2.979, 3.093, 6.462], [9.755, 1.32, 14.246], [3.766, 5.393, 8.284], [9.77, 1.144, 8.649], [4.413, 2.364, 6.693], [4.389, 6.158, 14.393], [8.202, 1.289, 9.053], [4.116, 4.408, 10.638], [1.189, 4.68, 8.043], [5.832, 3.13, 6.385], [1.562, 1.231, 12.179], [2.469, 7.542, 7.424], [9.342, 5.638, 5.496], [1.115, 6.223, 11.633], [3.183, 1.212, 11.92], [9.357, 4.074, 5.943], [6.7, 7.83, 8.409], [0.802, 9.751, 7.423], [1.2, 6.415, 10.004], [0.252, 5.694, 8.904], [4.373, 0.968, 5.845], [9.897, 6.681, 7.904], [2.63, 5.498, 5.961], [7.833, 6.821, 10.658], [3.447, 0.871, 8.846], [7.824, 0.498, 16.002], [0.677, 9.866, 10.027], [4.298, 7.894, 17.147], [10.013, 6.169, 12.033], [7.42, 2.819, 6.665], [1.883, 1.278, 8.663], [7.988, 8.425, 16.929], [0.444, 3.66, 5.855], [4.423, 2.023, 8.281], [1.805, 4.212, 6.587], [0.62, 0.262, 8.662], [5.047, 6.908, 10.253], [3.784, 10.035, 7.985], [9.432, 7.019, 6.364], [6.34, 7.835, 6.831], [4.619, 7.591, 13.6], [9.598, 4.978, 9.797], [6.586, 6.795, 9.636], [0.083, 4.136, 14.131], [8.34, 2.939, 5.257], [7.462, 1.465, 7.598], [3.013, 6.302, 15.259], [3.669, 0.797, 10.438], [7.052, 9.65, 16.48], [8.82, 5.583, 11.089], [3.452, 4.278, 12.092], [3.541, 6.37, 7.009], [8.438, 3.956, 7.341], [7.596, 0.124, 10.042], [2.795, 9.296, 5.687], [8.364, 2.856, 11.49], [5.598, 9.187, 6.267], [6.333, 9.8, 12.418], [0.24, 7.899, 5.82], [9.378, 0.82, 15.761], [7.815, 3.087, 22.725], [0.7, 4.456, 16.926], [2.303, 6.758, 20.534], [10.026, 6.749, 15.622], [7.815, 10.088, 22.726], [3.977, 1.334, 23.222], [9.103, 4.835, 21.076], [1.311, 6.583, 24.317], [7.859, 1.336, 24.682], [10.343, 6.585, 22.923], [10.342, 3.084, 22.925], [2.662, 3.196, 20.573], [2.606, 4.833, 24.693], [1.312, 3.083, 24.318], [1.263, 8.605, 20.503], [1.133, 0.758, 20.211], [3.482, 4.789, 17.39], [7.858, 4.835, 24.68], [6.566, 3.082, 24.312], [6.532, 7.842, 20.053], [9.229, 4.834, 23.21], [0.179, 1.514, 18.432], [10.469, 4.892, 18.891], [5.28, 1.448, 18.364], [0.165, 1.333, 24.738], [3.811, 4.852, 21.008], [3.828, 0.059, 12.818], [5.419, 1.332, 24.743], [9.119, 1.255, 21.125], [6.213, 6.15, 17.978], [1.312, 10.082, 24.318], [0.165, 4.834, 24.739], [2.565, 6.586, 22.736], [1.31, 4.939, 20.475], [8.032, 3.017, 20.572], [9.577, 3.062, 19.213], [5.069, 8.443, 18.963], [10.341, 10.083, 22.927], [8.71, 4.948, 17.396], [3.551, 1.418, 21.196], [5.09, 10.083, 22.93], [6.566, 6.582, 24.311], [2.606, 1.336, 24.695], [5.418, 8.332, 24.743], [2.768, 10.135, 20.651], [9.229, 1.334, 23.21], [9.738, 10.168, 18.719], [2.564, 3.088, 22.735], [7.816, 6.587, 22.725], [5.066, 4.842, 19.158], [1.895, 2.414, 14.876], [2.606, 8.335, 24.692], [3.978, 8.333, 23.221], [9.073, 8.281, 21.152], [7.958, 6.568, 20.57], [5.419, 4.833, 24.743], [7.858, 8.334, 24.68], [5.604, 5.725, 15.347], [10.009, 9.956, 20.649], [2.54, 2.955, 16.761], [0.164, 8.332, 24.74], [5.09, 3.083, 22.93], [3.845, 6.634, 19.164], [6.566, 10.082, 24.312], [9.229, 8.333, 23.21], [1.664, 2.953, 18.738], [3.807, 8.345, 20.986], [6.715, 4.759, 20.287], [5.09, 6.582, 22.928], [3.977, 4.833, 23.222], [2.564, 10.089, 22.736], [6.782, 1.895, 19.573], [6.1, 10.024, 17.743], [6.109, 3.575, 17.581], [4.206, 1.982, 16.772], [9.392, 6.636, 19.12], [8.959, 9.829, 12.166], [7.99, 4.566, 15.084], [6.855, 4.969, 16.646], [10.263, 9.995, 16.081], [0.544, 2.42, 13.483], [7.537, 1.645, 12.217], [1.741, 8.357, 16.663], [3.572, 2.704, 12.397], [1.748, 0.927, 17.124], [1.413, 6.588, 18.464], [9.764, 2.039, 16.722], [9.771, 4.937, 15.659], [1.951, 10.002, 15.766], [4.124, 10.301, 19.158], [9.99, 8.091, 17.416], [4.998, 9.393, 13.772], [0.534, 9.415, 12.073], [1.292, 9.854, 14.061], [6.267, 9.248, 15.134], [2.935, 6.651, 17.156], [9.916, 2.722, 11.925], [3.735, 9.884, 15.253], [4.233, 2.975, 19.318]]}, "structure_after_r2SCAN": {"cell_angstrom": [10.5, 10.5, 30.0], "elements": "O O O O O O Si O Si Si Si O O O O O Si Si Si O O O O O O Si Si Si O O O Si O O O O Si O O O O Si O O O O Si Si O O Si Si O O Si O O O O O Si Si Si Si O O O Si O O O Si O O Hf O O Hf O Hf O O O Hf O Hf O O O O Hf O Hf Hf Hf Hf O O O O O O Hf O O O Hf O Hf O O O O Hf O O Hf Hf O O O Hf O O Hf O Hf O O O Hf Hf O O O Hf Hf O O O O Hf O O O O O O O O Ta O Ta O O O O O O Ta Ta O Ce Ta Ce O O Ta O O O", "tags": "101110011011010001010010011000100001011110010000100011110011111001010101211122122221221112212111211211222111121122221212211221122111221221112221111111111111111111111111111", "positions_angstrom": [[8.117, 2.637, 9.927], [5.072, 6.774, 6.554], [6.319, 5.229, 9.07], [7.99, 4.389, 11.809], [1.695, 7.566, 12.277], [7.881, 7.636, 6.217], [1.552, 8.604, 6.56], [4.299, 5.045, 13.201], [4.751, 5.392, 9.549], [4.148, 9.952, 6.392], [7.609, 0.07, 11.702], [1.969, 4.846, 11.983], [2.979, 3.093, 6.462], [9.816, 1.318, 14.278], [3.766, 5.393, 8.284], [9.77, 1.144, 8.649], [4.413, 2.364, 6.693], [4.456, 6.138, 14.369], [8.202, 1.289, 9.053], [4.193, 4.352, 10.611], [1.189, 4.68, 8.043], [5.832, 3.13, 6.385], [1.6, 1.198, 12.163], [2.469, 7.542, 7.424], [9.342, 5.638, 5.496], [1.147, 6.225, 11.608], [3.22, 1.202, 11.924], [9.357, 4.074, 5.943], [6.7, 7.83, 8.409], [0.802, 9.751, 7.423], [1.197, 6.441, 9.985], [0.252, 5.694, 8.904], [4.373, 0.968, 5.845], [9.897, 6.681, 7.904], [2.63, 5.498, 5.961], [7.859, 6.793, 10.642], [3.447, 0.871, 8.846], [7.916, 0.462, 15.999], [0.682, 9.874, 10.029], [4.406, 7.877, 17.148], [10.05, 6.146, 12.03], [7.42, 2.819, 6.665], [1.883, 1.278, 8.663], [8.124, 8.371, 16.85], [0.444, 3.66, 5.855], [4.423, 2.023, 8.281], [1.805, 4.212, 6.587], [0.62, 0.262, 8.662], [5.079, 6.866, 10.25], [3.784, 10.035, 7.985], [9.432, 7.019, 6.364], [6.34, 7.835, 6.831], [4.649, 7.581, 13.594], [9.619, 4.955, 9.799], [6.61, 6.772, 9.619], [0.247, 4.122, 14.139], [8.34, 2.939, 5.257], [7.462, 1.465, 7.598], [3.094, 6.252, 15.262], [3.689, 0.795, 10.437], [7.163, 9.591, 16.437], [8.846, 5.563, 11.091], [3.502, 4.276, 12.055], [3.541, 6.37, 7.009], [8.438, 3.956, 7.341], [7.603, 0.118, 10.036], [2.795, 9.296, 5.687], [8.399, 2.836, 11.509], [5.598, 9.187, 6.267], [6.36, 9.779, 12.382], [0.24, 7.899, 5.82], [9.47, 0.804, 15.792], [7.972, 3.051, 22.733], [0.825, 4.422, 16.938], [2.469, 6.722, 20.547], [10.242, 6.758, 15.658], [7.971, 10.052, 22.733], [4.133, 1.298, 23.23], [9.265, 4.807, 21.081], [1.468, 6.547, 24.325], [8.015, 1.3, 24.69], [10.5, 6.549, 22.931], [10.499, 3.048, 22.933], [2.841, 3.159, 20.572], [2.762, 4.797, 24.701], [1.468, 3.047, 24.326], [1.428, 8.566, 20.53], [1.294, 0.71, 20.221], [3.603, 4.758, 17.406], [8.015, 4.799, 24.688], [6.722, 3.046, 24.32], [6.679, 7.769, 20.044], [9.385, 4.798, 23.217], [0.312, 1.482, 18.474], [10.622, 4.876, 18.898], [5.437, 1.408, 18.348], [0.322, 1.297, 24.746], [3.979, 4.822, 21.005], [3.878, 0.072, 12.833], [5.576, 1.296, 24.751], [9.288, 1.223, 21.119], [6.326, 6.158, 17.935], [1.468, 10.046, 24.326], [0.321, 4.798, 24.747], [2.722, 6.55, 22.744], [1.481, 4.909, 20.465], [8.192, 2.982, 20.569], [9.737, 3.054, 19.228], [5.22, 8.395, 18.962], [10.498, 10.047, 22.934], [8.843, 4.94, 17.363], [3.72, 1.382, 21.202], [5.246, 10.047, 22.938], [6.722, 6.546, 24.319], [2.763, 1.3, 24.702], [5.575, 8.296, 24.751], [2.94, 10.106, 20.66], [9.385, 1.298, 23.218], [9.904, 10.091, 18.737], [2.72, 3.052, 22.742], [7.973, 6.551, 22.732], [5.225, 4.815, 19.136], [1.962, 2.304, 14.91], [2.763, 8.299, 24.699], [4.134, 8.297, 23.228], [9.233, 8.239, 21.152], [8.124, 6.534, 20.583], [5.575, 4.797, 24.75], [8.014, 8.298, 24.687], [5.688, 5.711, 15.306], [10.181, 9.91, 20.674], [2.666, 2.92, 16.778], [0.321, 8.296, 24.748], [5.246, 3.047, 22.938], [3.992, 6.596, 19.159], [6.722, 10.046, 24.32], [9.386, 8.297, 23.217], [1.825, 2.904, 18.753], [3.975, 8.311, 20.981], [6.889, 4.727, 20.247], [5.247, 6.546, 22.936], [4.133, 4.797, 23.229], [2.72, 10.053, 22.743], [6.954, 1.881, 19.533], [6.244, 9.951, 17.729], [6.252, 3.568, 17.51], [4.327, 1.953, 16.789], [9.539, 6.61, 19.11], [8.984, 9.852, 12.164], [8.142, 4.679, 15.03], [6.976, 4.991, 16.604], [10.372, 9.983, 16.092], [0.622, 2.385, 13.496], [7.546, 1.637, 12.222], [1.866, 8.362, 16.652], [3.568, 2.706, 12.406], [1.846, 0.902, 17.156], [1.552, 6.583, 18.469], [9.849, 1.994, 16.788], [9.919, 4.958, 15.652], [2.054, 10.016, 15.761], [4.293, 10.276, 19.163], [10.129, 8.096, 17.428], [5.057, 9.378, 13.763], [0.558, 9.406, 12.082], [1.387, 9.86, 14.058], [6.353, 9.212, 15.1], [3.055, 6.625, 17.158], [9.948, 2.682, 11.964], [3.838, 9.903, 15.266], [4.417, 2.938, 19.324]]}, "run_times": ["melt and quench of 2 cells with the learned potential PET-MAD, 64 runs (171 atoms): 2,213 to 5,624 s each on 4 vCPUs (AMD EPYC, Intel Xeon).", "r²SCAN relaxation, 128 runs (171 atoms): 453 to 12,162 s each on 16 vCPUs (AMD EPYC, Intel Xeon).", "HSE06 single point, 4 runs (171 atoms): 829 to 1,451 s each on 16 vCPUs (Intel Xeon)."]}